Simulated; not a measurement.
{"formula": "La5AuSe8", "space_group": "I-4", "property": "Bader charges", "method": {"name": "r²SCAN+rVV10, with Bader's analysis of the density", "program": "our DFT code", "known_error": "In our tests on over 100 crystals, our DFT code's and VASP's mean charges of an element differed by 0.01 e in the median, and by about 0.3 e at most, in perchlorates, where our DFT code's match a calculation with all the electrons."}, "notes": ["Sites are numbered by element in the order of the structure's list, and are given only where an element's atoms differ by 0.05 e or more.", "A Bader charge is not an oxidation state: in a salt it's usually smaller, and in an alloy it also counts how the atoms share the space.", "Our own script averages the atoms' charges, and gives any maximum of the density on a bond between two like atoms of a non-metal or metalloid to those atoms.", "The values leave out spin–orbit coupling."], "caution": "The crystal's structure or ground state is in some doubt; see the notes after the results.", "values": {"mean_charges_e": {"La": 1.82, "Au": 0.13, "Se": -1.15}, "charges_of_unlike_sites_e": {"Se1": -1.11, "Se2": -1.2}, "mean_basin_volumes_Å3": {"La": 21.3, "Au": 24.2, "Se": 29.6}}, "structure": {"cell": {"a": 8.951, "c": 9.176}, "sites": [["La", "2a", 0, 0, 0], ["La", "8g", 0.1308, 0.251, 0.6148], ["Au", "2c", 0, 0.5, 0.25], ["Se", "8g", 0.0632, 0.1876, 0.2927], ["Se", "8g", 0.0802, 0.3169, 0.9303]], "relaxed_in": "r²SCAN+rVV10", "starting_structure": "a calculated one from the Alexandria database"}, "ground_state": {"method": "r²SCAN+rVV10", "program": "our DFT code", "energy_above_hull_meV_per_atom": 87, "magnetic_order": "none"}, "notes_on_the_results": {"notes": ["The remaining notes are on the crystal's structure and ground state.", "At its size, the gap in r²SCAN+rVV10 is typically 20 to 40% too narrow, by our tests, and can be under half the real one."]}, "run_times": {"this_property": ["Our DFT code, r²SCAN+rVV10 single point with Bader charges (14 atoms, 108 k-points): 37 s on 4 vCPUs (AMD EPYC)."]}}